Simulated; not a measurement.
{"formula": "Sr", "space_group": "Fm-3m", "property": "relaxed structure and ground state", "method": {"name": "r²SCAN+D4", "program": "dft", "in_general": "The crystal is relaxed with density functional theory in a plane-wave PAW code, using r²SCAN+D4, with spin. That is r²SCAN, a meta-GGA functional, with the D4 correction for dispersion forces. DFT starts from a learned potential's guess (PET-MAD or PET-OMat) where that lies near the starting structure, and from the starting structure too where the guess goes far. A few collinear magnetic orders are tried wherever a moment survives, and the relaxation keeps the starting symmetry unless such an order lowers it. All this is at 0 K, for perfectly ordered crystals, without zero-point energy, spin–orbit coupling or a Hubbard U. D4 adds an attraction between pairs of atoms, whose strength goes by their elements, their numbers of neighbours and their estimated charges, and a term for triples. For many elements the pairs' strength can change abruptly with the number of neighbours, which put steps of up to 40 meV per atom in the energies of their measured crystals as we scaled the cells. Such steps turned up with Be, Na, Mg, K, Ca, Cr, Mn, Fe, Co, Ni, Rb, Sr, Tc, Ru, Pd, In, Sn, Cs, Ba, Eu, Re, Os, Tl and Pb, though seldom with some of them. Smaller ones, of up to about 7 meV per atom, also turned up with some of the other elements, most often Mo and W."}, "notes": ["The dispersion term of r²SCAN+D4 can change abruptly with an atom's number of neighbours. As we scaled measured crystals' cells, this put steps of up to 14 meV per atom in the energies of some with Sr. We didn't check this crystal or its elements' references for such a step. One could make its cell and energy wrong."], "caution": "Some of these results are doubtful; see the notes after them.", "values": {"volume_Å3_per_atom": 56.66, "density_g_per_cm3": 2.57, "formation_energy_eV_per_atom": 0.0, "band_gap_eV": 0.0, "magnetic_order": "ferromagnetic", "net_spin_moment_μB_per_formula_unit": 0.19, "largest_atomic_spin_moment_μB": 0.06}, "structure": {"cell": {"a": 6.097}, "sites": [["Sr", "4a", 0, 0, 0]], "relaxed_in": "r²SCAN+D4", "starting_structure": "a measured one from the Crystallography Open Database", "before_relaxation": {"space_group": "Fm-3m", "cell": {"a": 6.085}, "sites": [["Sr", "4a", 0, 0, 0]]}}, "measured": ["Measured at an unlisted temperature: a = 6.085 Å (Wyckoff, Crystal Structures, volume 1, 1963; COD 9008484). The relaxed volume is 0.6% larger."], "notes_on_the_results": {"notes": ["Relaxed Sr: space group Fm-3m, 1 atom in the primitive cell, 56.66 Å³ per atom, 2.57 g/cm³", "Neighbours: Sr has 12 Sr at 4.31 Å [cuboctahedron].", "Formation energy: 0.000 eV per atom, from fcc Sr (space group Fm-3m, ferromagnetic in r²SCAN+D4, unlike the real metal; the moments lower it by about 8 meV per atom).", "Magnetism: ferromagnetic, with a net moment of 0.19 μB per formula unit (μ₀M = 0.039 T). The moments within atomic spheres, whose radii are about 0.4 of each atom's shortest bond and so grow with it, are Sr 0.06 μB. DFT often gives a metal weak moments that the real one lacks, so these may not be real.", "This is the lowest state found from two collinear starts. On the structure relaxed from parallel spins, rougher runs with fewer k-points give the states these energies in meV per Sr: parallel, 0; no moments, +13.9. With each relaxed and with the full k-points, the best other state lies 8.0 meV per Sr higher.", "Band gap (r²SCAN+D4): none, so it is a metal. The density of states at the Fermi level, averaged over about 0.1 eV, is 0.69 per eV per atom. Its spin polarisation is 3%, in favour of the minority spin."]}, "run_times": {"this_calculation": ["r²SCAN+D4 single point, 3 runs (1 atom): from 1 s (1,024 k-points, light settings) to 6 s (1,024 k-points, spin-polarised, light settings) on 4 vCPUs (AMD EPYC), summing to 9 s.", "r²SCAN+D4 relaxation, 4 runs (1 atom): from 7 s (16×16×16 k-mesh, 4 steps) to 32 s (12×12×12 k-mesh, spin-polarised, 4 steps) on 4 vCPUs, summing to 78 s.", "r²SCAN+D4 single point with band energies (1 atom, 16×16×16 k-mesh, bands at 132 k-points, spin-polarised): 16 s on 4 vCPUs (AMD EPYC).", "Together these used 6.9 vCPU-minutes."]}}